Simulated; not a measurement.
{"formula": "MgCuAgAl", "space_group": "F-43m", "property": "plasma frequency and Fermi velocity", "method": {"name": "r²SCAN", "program": "The DFT code and BoltzTraP2 26.3.1", "known_error": "In our tests on 28 metals, its plasma frequencies missed the measured ones by 13% in the median and were mostly too high, most of all in the magnets Fe and FeSn, at 1.7 and 2.6 times the measured."}, "notes": ["BoltzTraP2 interpolated the bands from 120 irreducible k-points. The sums over the Fermi surface are at 300 K, without spin–orbit coupling. The plasma frequency is Drude's, unscreened. All electrons are taken to have one mean free path λ, which isn't calculated. Correlations that make electrons heavier are left out."], "values": {"plasma_frequency_eV": 7.67, "rms_fermi_velocity_1e5_m_per_s": 13.1, "resistivity_times_mean_free_path_1e-16_ohm_m2": 11.1}, "structure": {"cell": {"a": 6.266}, "sites": [["Mg", "4a", 0, 0, 0], ["Cu", "4c", 0.25, 0.25, 0.25], ["Ag", "4d", 0.75, 0.75, 0.75], ["Al", "4b", 0.5, 0.5, 0.5]], "relaxed_in": "r²SCAN", "starting_structure": "a calculated one from the Open Quantum Materials Database"}, "ground_state": {"method": "r²SCAN", "program": "dft", "energy_above_hull_meV_per_atom": 84, "magnetic_order": "none"}, "notes_on_the_results": {"notes": ["On their own k-mesh, these sums have 0.20 states per eV and atom at the Fermi level."]}, "run_times": {"this_property": ["r²SCAN single point with band energies, 3 runs (4 atoms, 9×9×9 k-mesh): from 7 s (bands at 56 k-points) to 14 s (bands at 320 k-points) on 4 vCPUs (Intel Xeon), summing to 30 s.", "BoltzTraP2, band interpolation and Boltzmann transport, 2 runs (4 atoms, 4 bands): 9 s (56 irreducible k-points) and 10 s (120 irreducible k-points) on 4 vCPUs (AMD EPYC).", "Together these used 3.3 vCPU-minutes."]}}